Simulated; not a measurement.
{"formula": "YPt4Au8", "space_group": "I4/mmm", "property": "electric field gradients and quadrupole couplings", "method": {"name": "r²SCAN", "program": "dft", "known_error": "These runs use's own PAW data, which differ from the ground state's."}, "notes": ["The gradients are for atoms at rest. Vzz is the tensor's principal value of largest size. A coupling is the size of eQVzz/h, for the isotope's tabulated quadrupole moment Q (Stone, IAEA, INDC(NDS)-0833, 2021). A site's number counts its element's sites in the structure's order.", "Spin–orbit coupling is left out, which can move the gradients at and beside Pt and Au. In our tests it moved some heavy elements' by next to nothing, and Bi's in Bi₂Se₃ by over half.", "We haven't compared a gradient at Pt with measurement, so the known error doesn't cover it."], "caution": "Some of these results are doubtful; see the notes after them.", "values": {"sites": {"Y": {"Vzz_1e21_V_per_m2": 6.0, "asymmetry": 0.0}, "Pt": {"Vzz_1e21_V_per_m2": -15.5, "asymmetry": 0.44}, "Au1": {"Vzz_1e21_V_per_m2": 26.1, "asymmetry": 0.7, "Vzz_axis": "at right angles to c (towards a neighbouring Y)", "isotope": "197Au", "quadrupole_coupling_size_MHz": 345, "highest_NQR_line_MHz": 186}, "Au2": {"Vzz_1e21_V_per_m2": -25.9, "asymmetry": 0.39, "Vzz_axis": "at right angles to c", "isotope": "197Au", "quadrupole_coupling_size_MHz": 342, "highest_NQR_line_MHz": 176}}}, "structure": {"cell": {"a": 9.176, "c": 5.686}, "sites": [["Y", "2a", 0, 0, 0], ["Pt", "8f", 0.25, 0.25, 0.25], ["Au", "8i", 0.3259, 0, 0], ["Au", "8j", 0.2813, 0.5, 0]], "relaxed_in": "r²SCAN", "starting_structure": "a guess, made by putting other elements into a known structure and scaling its cell"}, "ground_state": {"method": "r²SCAN", "program": "dft", "energy_above_hull_meV_per_atom": 112, "magnetic_order": "none"}, "notes_on_the_results": {"notes": ["By Löwdin's projections in the DFT code, Au1's d orbitals hold 9.72 electrons, and dxy + dx²−y² − (dxz + dyz)/2 − dz² is 0.00, with z along the axis of Vzz; Au2's d orbitals hold 9.70 electrons, and dxy + dx²−y² − (dxz + dyz)/2 − dz² is +0.07, with z along the axis of Vzz. These counts move charge from anions to cations, so they compare only between sites with like neighbours, and to about 0.03 electron. A positive imbalance makes Vzz more positive, but uneven p orbitals, which aren't counted, often outweigh it.", "The gradient at Pt is what is left of large parts that cancel.", "The gradient at Au1 and Au2 is less sure than the known error says. Those of linear gold(I) were 11 to 38% too small, and those of square-planar gold(III) up to 1.9 mm/s off, most of all where the measured one is near zero.", "At Y and Pt, a coarser mesh of k-points may change the gradient by up to a quarter, or by 0.04 × 10²¹ V/m² where it is small."]}, "run_times": {"this_property": ["r²SCAN single point with electric field gradients (13 atoms, 768 k-points): 1.8 min on 4 vCPUs (Intel Xeon).", "r²SCAN single point with electric field gradients on a coarser k-mesh as a check (13 atoms, 360 k-points): 50 s on 4 vCPUs (Intel Xeon).", "r²SCAN single point (13 atoms, 360 k-points): 24 s on 4 vCPUs (AMD EPYC).", "Together these used 12 vCPU-minutes."]}}